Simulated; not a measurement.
{"formula": "Nb3O", "space_group": "R-3c", "property": "Bader charges", "method": {"name": "r²SCAN, with Bader's analysis of the density", "program": "our DFT code", "known_error": "In our tests on over 100 crystals, our DFT code's and VASP's mean charges of an element differed by 0.01 e in the median, and by about 0.3 e at most, in perchlorates, where our DFT code's match a calculation with all the electrons."}, "notes": ["A Bader charge is not an oxidation state: in a salt it's usually smaller, and in an alloy it also counts how the atoms share the space.", "Our own script averages the atoms' charges, and gives any maximum of the density on a bond between two like atoms of a non-metal or metalloid to those atoms.", "Electrons between the atoms, as in an electride, count as an atom's unless the density has a maximum there."], "structure": {"cell": {"a": 5.242, "c": 15.012}, "sites": [["Nb", "18e", 0.3253, 0, 0.25], ["O", "6b", 0, 0, 0]], "relaxed_in": "r²SCAN", "starting_structure": "a calculated one from the Alexandria database"}, "values": {"mean_charges_e": {"Nb": 0.47, "O": -1.4}, "mean_basin_volumes_Å3": {"Nb": 17.0, "O": 8.6}}, "ground_state": {"method": "r²SCAN", "program": "our DFT code", "energy_above_hull_meV_per_atom": 142, "magnetic_order": "none"}, "run_times": {"this_property": ["Our DFT code, r²SCAN single point with Bader charges (8 atoms, 800 k-points): 25 s on 4 vCPUs (AMD EPYC)."]}}